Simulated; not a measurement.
{"formula": "NbIr", "space_group": "P4/mmm", "property": "relaxed structure and ground state", "method": {"name": "OFR2", "program": "VASP 6.6.1", "in_general": "The crystal is relaxed with density functional theory in VASP, a plane-wave PAW code, using OFR2, a meta-GGA functional that takes the density's Laplacian in place of the orbitals' kinetic energy, with spin. DFT starts from a learned potential's guess (PET-MAD or PET-OMat) where that lies near the starting structure, and from the starting structure too where the guess goes far. A few collinear magnetic orders are tried wherever a moment survives, and the relaxation keeps the starting symmetry unless such an order lowers it. All this is at 0 K, for perfectly ordered crystals, without zero-point energy, spin–orbit coupling, a Hubbard U or long-range dispersion forces. VASP gives the energies, forces and stresses, and our own optimiser moves the atoms and the cell, with the stress corrected for the finite cutoff. In our tests 14 of 17 magnets with up to four atoms gave a result, for 4 to 38 core-hours each, and most larger ones hadn't after three hours on 16 CPUs. Its stress missed its energy's slope by enough to move the volumes of elemental H, Mn and Fe by 4 to 5%, and its forces on Zr were noisy by up to 0.08 eV/Å. Two elements that it doesn't take here converged in it to energies that seem too low by over 0.1 eV per atom, and a compound could do the same.", "caveats": ["In our tests this functional took one or more elements, which it isn't run on, to energies that seem too low by over 0.1 eV per atom. A compound could do the same."]}, "values": {"volume_Å3_per_atom": 15.68, "density_g_per_cm3": 15.1, "formation_energy_eV_per_atom": -0.563, "band_gap_eV": 0.0, "magnetic_order": "none"}, "structure": {"cell": {"a": 2.852, "c": 3.856}, "sites": [["Nb", "1a", 0, 0, 0], ["Ir", "1d", 0.5, 0.5, 0.5]], "relaxed_in": "OFR2", "starting_structure": "a measured one from the Crystallography Open Database", "before_relaxation": {"space_group": "P4/mmm", "cell": {"a": 2.848, "c": 3.863}, "sites": [["Nb", "1a", 0, 0, 0], ["Ir", "1d", 0.5, 0.5, 0.5]]}}, "measured": ["Measured at an unlisted temperature: a = 2.848 Å and c = 3.863 Å (Giessen and Grant, Acta Crystallographica, 1964; COD 2310164). The relaxed volume is 0.1% larger."], "notes_on_the_results": {"notes": ["Relaxed NbIr: space group P4/mmm, 2 atoms in the primitive cell, 15.68 Å³ per atom, 15.10 g/cm³", "Neighbours: Nb has 8 Ir at 2.79 Å and 4 Nb at 2.85 Å [cuboctahedron]. Ir has 8 Nb at 2.79 Å and 4 Ir at 2.85 Å [cuboctahedron].", "Formation energy: −0.563 eV per atom, from bcc Nb (space group Im-3m) and fcc Ir (space group Fm-3m).", "Magnetism: no moments. No lower state came from starting with parallel or opposed spins.", "Band gap (OFR2): none, so it is a metal. The density of states at the Fermi level, averaged over about 0.1 eV, is 0.79 per eV per atom."]}, "run_times": {"this_calculation": ["VASP, OFR2 single point, 7 runs (light settings): from 1.7 min (2 atoms, 150 k-points, spin-polarised) to 11 min (4 atoms, 600 k-points, spin-polarised) on 4 vCPUs (AMD EPYC), summing to 33 min.", "VASP, OFR2 single point (4 atoms, 600 k-points, spin-polarised, light settings): 9.8 min on 16 vCPUs (AMD EPYC).", "The learned potential PET-OMat, finite-difference Hessian to precondition DFT's relaxation, 2 runs (2 atoms): 11 to 15 s each on 4 vCPUs.", "VASP, OFR2 relaxation (2 atoms, 1,372 k-points, 3 steps): 3.0 min on 4 vCPUs (AMD EPYC).", "VASP, OFR2 relaxation (2 atoms, 3,380 k-points, 4 steps): 4.3 min on 16 vCPUs (AMD EPYC).", "VASP, OFR2 single point, with its SCF unconverged, 2 runs (2 atoms, 1,210 k-points, spin-polarised, light settings): 3.4 to 4.3 min each on 4 vCPUs (AMD EPYC).", "VASP, check of an input that wasn't run, unfinished: 1 s on 4 vCPUs (AMD EPYC).", "VASP, OFR2 single point with band energies (2 atoms, 1,372 k-points, bands at 315 k-points): 3.6 min on 4 vCPUs (AMD EPYC).", "Together these used 6.9 vCPU-hours."]}}